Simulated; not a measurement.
{"formula": "BaCuCm2O5", "space_group": "P4/mbm", "property": "orbital make-up of the electronic states", "method": {"name": "r²SCAN+U (U = 3 eV on Cu), with Löwdin's projections of the states", "program": "our DFT code", "known_error": "In our tests on eleven compounds of Cr to Ni, VASP's U, which acts on other orbitals than our DFT code's, gave the d states 1 to 9 points more of the valence edge, in one made the lowest empty state another band's, and moved the d states' centre up by up to 0.4 eV and the anion's p down by up to 0.6 in the five where those were compared, while another choice of orbitals often changes a share by 10 to 60% of itself."}, "notes": ["Our DFT code projects the states on free atoms' orbitals, made orthogonal by Löwdin's method, and our own script averages over energy, so counts and shares are approximate.", "A shell's centre is the mean energy of the middle 80% of its filled states, over all its element's atoms, and its marks are the means around their 10% and 90% points. Its count includes its share of the bonds, so a formally empty shell has one too.", "What a shell has below the lowest energy that is counted, as in the 2s bands of N, O and F, is left out, so its count can be short.", "Energies are from the valence-band top, and states are counted down to −12 eV, or −17 for Ba 5p. A shell may have gaps between its marks, so its centre is a mean and needn't be a level. Weight in a distant band can pull a mark far out, and the centre too.", "The U lowers the filled states of the shell that it acts on and raises the empty ones, so these figures depend on its size.", "In reality the 5f states of Cm are much changed by spin–orbit coupling and by correlation, which are left out, so their figures are only a rough guide.", "The shares of the highest filled and the lowest empty state are means over any states that are degenerate with them. Those within 0.3 eV can differ, since a flatter band nearby can outweigh that state.", "The rest of the states lies in shells that aren't named, such as most elements' outer s, or in no orbital, as between the atoms. Most metals' empty p shells aren't projected on, so their neighbours' counts and shares take in part of that weight.", "The empty d shell of Ba is projected on for the shares, and not for the counts.", "The d shells of Ba and Cm are wide enough to take in part of the neighbours' states, so their weight in the filled states can be too high.", "These states are calculated without spin–orbit coupling, which would split Ba 5p.", "The remaining notes are on the crystal's structure and ground state.", "Nearly all the compounds of Cm from which the hull is built are copies of like elements' compounds, so a missing competing phase is likelier than usual.", "In our tests on ten oxides and oxychlorides of divalent Cu, the gap in r²SCAN with a U missed measured ones by 0.4 eV on average, and was from 1.0 too narrow to 0.4 too wide.", "With spin–orbit coupling a gap in r²SCAN+U is usually too narrow, so it needn't be nearer the real one than the gap without.", "r²SCAN+U can choose the wrong magnetic order, or give one to a crystal that really has none."], "caution": "The crystal's structure or ground state is in some doubt; see the notes after the results.", "structure": {"cell": {"a": 6.654, "c": 5.823}, "sites": [["Ba", "2a", 0, 0, 0], ["Cu", "2d", 0, 0.5, 0], ["Cm", "4h", 0.1732, 0.6732, 0.5], ["O", "2b", 0, 0, 0.5], ["O", "8k", 0.3592, 0.8592, 0.2428]], "relaxed_in": "r²SCAN+U (U = 3 eV on Cu)", "starting_structure": "a guess, made by putting other elements into another crystal's structure, with its cell estimated from like compounds, by learned potentials and a fit to DFT's volumes"}, "values": {"filled_shells": {"Ba 5p": {"electrons_per_atom": 5.9, "centre_eV": -11.8, "lower_mark_eV": -11.9, "upper_mark_eV": -10.8}, "Cu 3d": {"electrons_per_atom": 9.2, "centre_eV": -4.26, "lower_mark_eV": -5.8, "upper_mark_eV": -2.1}, "Cm 6d": {"electrons_per_atom": 1.3, "centre_eV": -3.23, "lower_mark_eV": -5.5, "upper_mark_eV": -1.4}, "Cm 5f": {"electrons_per_atom": 7.1, "centre_eV": -1.2, "lower_mark_eV": -2.6, "upper_mark_eV": -0.6}, "O 2p": {"electrons_per_atom": 5.0, "centre_eV": -2.71, "lower_mark_eV": -4.8, "upper_mark_eV": -0.8}}, "shares_within_0.3_eV_of_the_valence_band_top_percent": {"O 2p": 47, "Cm 5f": 47, "Cm 6d": 2, "Cu 3d": 2, "the rest": 2}, "shares_within_0.3_eV_of_the_conduction_band_bottom_percent": {"Cu 3d": 54, "O 2p": 32, "Cm 6d": 5, "Cm 5f": 3, "the rest": 6}, "shares_of_the_highest_filled_state_percent": {"O 2p": 53, "Cm 5f": 43, "Cm 6d": 2, "Cu 3d": 1, "the rest": 2}, "shares_of_the_lowest_empty_state_percent": {"Cu 3d": 55, "O 2p": 29, "Cm 6d": 5, "Cm 5f": 3, "Ba 5d": 1, "the rest": 8}}, "ground_state": {"method": "r²SCAN+U", "program": "our DFT code", "energy_above_hull_meV_per_atom": 0, "magnetic_order": "antiferromagnetic"}, "notes_on_the_results": {"notes": ["The highest energy at which Ba 5p holds most of the states is −11.47 eV, and the next band begins 5.10 eV above that.", "The remaining notes are on the crystal's structure and ground state.", "The electrons with a U may settle in several states, and this is the lowest that a search found in this cell."]}, "run_times": {"this_property": ["Our DFT code, r²SCAN+U single point with density of states, 2 runs (18 atoms, 80 k-points, 810-point k-mesh for the density of states, spin-polarised): 1.7 to 1.8 min each on 16 vCPUs (Intel Xeon).", "Of these, the runs added for the analysis of the shells (methods run: r²SCAN+U) used 27 vCPU-minutes.", "Of these, the runs added for the analysis of the band edges (methods run: r²SCAN+U) used 29 vCPU-minutes.", "A calculation may also rest on runs that weren't added for it."]}}